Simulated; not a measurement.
{"formula": "Fe6Pd12Zn", "space_group": "R-3", "property": "plasma frequency and Fermi velocity", "method": {"name": "r²SCAN", "program": "The DFT code and BoltzTraP2 26.3.1", "known_error": "In our tests on 28 metals, its plasma frequencies missed the measured ones by 13% in the median and were mostly too high, most of all in the magnets Fe and FeSn, at 1.7 and 2.6 times the measured."}, "notes": ["BoltzTraP2 interpolated the bands from 10451 irreducible k-points. The sums over the Fermi surface are at 300 K, without spin–orbit coupling. The plasma frequency is Drude's, unscreened. All electrons are taken to have one mean free path λ, which isn't calculated. Correlations that make electrons heavier are left out.", "These are the figures of the magnetic order that is given, and can change much with that order.", "The remaining notes are on the crystal's structure and ground state.", "r²SCAN puts the magnetic metals Cr, Fe and Co too low in energy beside many of their compounds, so one that has been made can seem unstable, most of all where that element is among its competing phases.", "r²SCAN can give a metal moments that are too large, or that the real one lacks, and can choose the wrong order."], "values": {"plasma_frequency_eV": 5.0, "rms_fermi_velocity_1e5_m_per_s": 4.75, "resistivity_times_mean_free_path_1e-16_ohm_m2": 13.7, "lowest_plasma_frequency_eV": 5.0, "highest_plasma_frequency_eV": 5.01, "resistivity_times_mean_free_path_along_best_axis_1e-16_ohm_m2": 13.6, "resistivity_times_mean_free_path_along_worst_axis_1e-16_ohm_m2": 14.0, "spin_polarisation_of_current_percent": 84}, "structure": {"cell": {"a": 11.836, "c": 6.658}, "sites": [["Fe", "18f", 0.0289, 0.2758, 0.3374], ["Pd", "18f", 0.0087, 0.1396, 0.6644], ["Pd", "18f", 0.0657, 0.5598, 0.6711], ["Zn", "3a", 0, 0, 0]], "relaxed_in": "r²SCAN", "starting_structure": "a calculated one from the Alexandria database"}, "ground_state": {"method": "r²SCAN", "program": "dft", "energy_above_hull_meV_per_atom": 42, "magnetic_order": "ferromagnetic"}, "notes_on_the_results": {"notes": ["The plasma frequency is 5.01 eV in the ab plane and 5.00 along c, with a root mean square of 5.00.", "The resistivity times λ is 13.6 × 10⁻¹⁶ Ω m² in the ab plane and 14.0 along c, with a harmonic mean of 13.7.", "The mean plasma frequency is 4.80 eV for the majority spin and 1.40 eV for the minority spin, which add in squares. In these sums the two spins have 0.14 and 0.46 states per eV and atom, with root-mean-square velocities of 9.34 and 1.53 × 10⁵ m/s. With one relaxation time, the current's spin polarisation is 84%, in favour of the majority spin."]}, "run_times": {"this_property": ["r²SCAN single point with band energies, 84 runs (19 atoms, 392 k-points, spin-polarised): from 64 s to 4.7 min (both of those: bands at 160 k-points) on 16 vCPUs, summing to 3.3 h.", "BoltzTraP2, band interpolation and Boltzmann transport, 4 runs (19 atoms): from 16 s (20 bands, 60 irreducible k-points) to 32 s (21 bands, 1,170 irreducible k-points) on 4 vCPUs (AMD EPYC), summing to 96 s.", "BoltzTraP2, band interpolation and Boltzmann transport, 2 runs (19 atoms, 21 bands): 60 s (3,299 irreducible k-points) and 6.6 min (10,451 irreducible k-points) on 32 vCPUs (AMD EPYC).", "Together these used 58 vCPU-hours."]}}